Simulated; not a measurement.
{"formula": "BaFe2I8", "space_group": "C2/m", "property": "Bader charges", "method": {"name": "r²SCAN+U+rVV10 (U = 2.5 eV on Fe), with Bader's analysis of the density", "program": "our DFT code", "known_error": "In our tests on over 100 crystals, our DFT code's and VASP's mean charges of an element differed by 0.01 e in the median, and by about 0.3 e at most, in perchlorates, where our DFT code's match a calculation with all the electrons."}, "notes": ["Sites are numbered by element in the order of the structure's list, and are given only where an element's atoms differ by 0.05 e or more.", "A Bader charge is not an oxidation state: in a salt it's usually smaller, and in an alloy it also counts how the atoms share the space.", "Our own script averages the atoms' charges, and gives any maximum of the density on a bond between two like atoms of a non-metal or metalloid to those atoms.", "The values leave out spin–orbit coupling.", "The remaining notes are on the crystal's structure and ground state.", "In our tests on five chlorides and bromides, the gap in r²SCAN with a U was up to 1.5 eV too narrow.", "With spin–orbit coupling a gap in r²SCAN+U+rVV10 is usually too narrow, so it needn't be nearer the real one than the gap without.", "r²SCAN+U+rVV10 can choose the wrong magnetic order, or give one to a crystal that really has none."], "caution": "The crystal's structure or ground state is in some doubt; see the notes after the results.", "values": {"mean_charges_e": {"Ba": 1.55, "Fe": 1.15, "I": -0.48}, "charges_of_unlike_sites_e": {"I1": -0.51, "I2": -0.45, "I3": -0.48}, "mean_basin_volumes_Å3": {"Ba": 30.7, "Fe": 14.1, "I": 51.6}}, "structure": {"cell": {"a": 14.527, "b": 8.212, "c": 8.381, "beta": 105.99}, "sites": [["Ba", "2a", 0, 0, 0], ["Fe", "4i", 0.1982, 0, 0.6818], ["I", "4i", 0.1771, 0, 0.3679], ["I", "4i", 0.3783, 0, 0.8098], ["I", "8j", 0.1154, 0.2469, 0.7701]], "relaxed_in": "r²SCAN+U+rVV10 (U = 2.5 eV on Fe)", "starting_structure": "a calculated one from the Alexandria database"}, "ground_state": {"method": "r²SCAN+U+rVV10", "program": "our DFT code", "energy_above_hull_meV_per_atom": 110, "magnetic_order": "antiferromagnetic"}, "notes_on_the_results": {"notes": ["The remaining notes are on the crystal's structure and ground state.", "The crystal's relaxation moved far from the starting structure.", "The ground state's band edges weren't searched for again with spin–orbit coupling, so its gap with that may be too wide."]}, "run_times": {"this_property": ["Our DFT code, r²SCAN+U+rVV10 single point with Bader charges (22 atoms, 48 k-points, spin-polarised): 69 s on 16 vCPUs (AMD EPYC)."]}}